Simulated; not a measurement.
{"formula": "BaMgSnTe3", "space_group": "P2_1/m", "property": "refractive index and optical absorption", "method": {"name": "r²SCAN+rVV10 by independent particles, moved to HSE06's gap, without excitons, local fields, phonons or spin–orbit coupling", "program": "dft", "known_error": "In our tests on 54 crystals with direct gaps over 1.2 eV, it missed the refractive index measured below the gap by 3% on average, while Abbe numbers were about a quarter too high, and absorption near the edge was often only half the measured."}, "notes": ["If p, d or f levels of Te form a band edge, spin–orbit coupling mixes them, which can brighten a weak or forbidden transition, though not one that parity forbids, and can shrink the spread between polarisations.", "The onsets share the error of HSE06's gap. In our tests on 150 semiconductors to which it gave 1 to 4 eV, HSE06 missed the measured gap by 0.3 eV on average, and was up to about 1 eV too narrow in ionic ones.", "Coordinates of k are in the reciprocal axes of the conventional cell.", "The remaining notes are on the crystal's structure and ground state.", "The gap in r²SCAN+rVV10 is typically 20 to 30% too narrow, by our tests."], "caution": "Some of these results are doubtful; see the notes after them.", "structure": {"cell": {"a": 9.555, "b": 4.581, "c": 10.359, "beta": 103.34}, "sites": [["Ba", "2e", 0.1855, 0.25, 0.2197], ["Mg", "2e", 0.0991, 0.25, 0.6083], ["Sn", "2e", 0.6568, 0.25, 0.1266], ["Te", "2e", 0.1034, 0.25, 0.8738], ["Te", "2e", 0.5611, 0.25, 0.8348], ["Te", "2e", 0.7939, 0.25, 0.4957]], "relaxed_in": "r²SCAN+rVV10", "starting_structure": "a calculated one from the Alexandria database"}, "values": {"refractive_index_at_long_wavelengths": 2.87, "electronic_permittivity": 8.21, "refractive_index_at_589_nm": 3.4, "refractive_index_at_589_nm_by_polarisation": {"at 6° from c": 3.12, "nearly perpendicular to the bc plane": 3.46, "along b": 3.6}, "birefringence_at_long_wavelengths": 0.219, "birefringence_at_589_nm": 0.478, "abbe_number": null, "onset_of_direct_absorption_at_1_per_μm_eV": 2.31, "onset_above_band_gap_eV": 0.27, "onset_of_direct_absorption_at_10_per_μm_eV": 2.53, "direct_absorption_at_589_nm_per_μm": 0, "efficiency_of_an_ideal_solar_cell_0.5_μm_thick_by_direct_absorption_percent": 15.2}, "ground_state": {"method": "r²SCAN+rVV10", "program": "dft", "energy_above_hull_meV_per_atom": 62, "magnetic_order": "none"}, "notes_on_the_results": {"notes": ["Every transition is moved up by 0.26 eV, which makes the least direct gap 2.14 eV, as in HSE06. The band gap in HSE06 is 2.05 eV, and without phonons nothing is absorbed between the two.", "The transition across r²SCAN+rVV10's least direct gap, at the zone-boundary point k = (0.5, 0, −0.5), is weak: its Kane energy 2|p|²/m is 0.25 eV, as a mean over polarisations. The first transition at that point whose mean Kane energy is 1 eV or more lies 0.43 eV higher.", "Some polarisation reaches 1 per μm at 2.19 eV, and at 2.46 eV all of them do, a spread of 0.27 eV. The first polarisation lies nearly perpendicular to the bc plane and the last at 4° from c, 81° apart.", "Up to 9 eV, the mean ε₂, smoothed, has a peak of 15 at 3.7 eV.", "The mean index rises by 0.9012 from 656 to 486 nm, for an Abbe number of 2.7, which doesn't count, since the crystal absorbs at or near those wavelengths.", "Sunlight (AM1.5G) offers 13.6 mA/cm² above the band gap of 2.05 eV, of which a film 500 nm thick on a mirror, with no reflection at its front, absorbs 9.5 by direct transitions. With only the radiative loss of a perfect absorber with that gap, a film's efficiency would be 15.2%.", "Spin–orbit coupling, which is left out, narrows the least direct gap by 0.13 eV, and may move the onsets by as much. The absorption at 589 nm could then be much stronger."]}, "run_times": {"this_property": ["HSE06 single point with band energies (12 atoms, 30 k-points, bands at 7 k-points): 47 s on 16 vCPUs (AMD EPYC).", "r²SCAN+rVV10 single point with independent-particle optics, 2 runs (12 atoms, 36 k-points): 42 s (1 k-point for the optics, 36 empty bands) and 11 min (85 empty bands) on 4 vCPUs (AMD EPYC).", "Together these used 60 vCPU-minutes."]}}